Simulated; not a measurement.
{"material": "amorphous C₅₁H₄₉ at 1.626 g/cm³", "nominal_atomic_percent": {"C": 51.0, "H": 49.0}, "how_its_cells_were_made": "Learned potentials (NEPs) cooled 6 melts of about 151 atoms (starting temperature 4000 K) at 8.8 to 35 K/ps, at the stated density. Of several coolings of each, the amorphous one of lowest energy was annealed by the learned potential PET-MAD. The amorphous ones were 6 from NEP89. VASP, in r²SCAN+rVV10 without spin, then relaxed each glass's atoms at 0 K. Springs hindered gas molecules from forming while it was hot. The density is an input. So fast a quench leaves far more dangling bonds than a real film has, and the composition may really crystallise or unmix.", "remarks": ["Some of these results are doubtful; see the notes after them."], "cell": "Number 1 of 6. One cell's values scatter about the glass's.", "atoms_in_the_cell": {"C": 77, "H": 74}, "structure": {"method": "A learned potential's quench, last relaxed in r²SCAN+rVV10 by our DFT code.", "cubic_cell_side_angstrom": 10.068, "positions_angstrom": {"C": [[2.98, 7.82, 1.36], [1.95, 5.81, 9.04], [6.57, 2.25, 3.96], [0.4, 2.65, 6.87], [8.19, 0.53, 0.76], [3.94, 0.61, 4.33], [1.95, 3.1, 2.81], [4.2, 0.67, 8.87], [4.36, 9.76, 2.17], [3.28, 8.91, 2.32], [10.06, 4.35, 5.15], [8.79, 8.1, 7.62], [4.23, 4.3, 6.26], [7.78, 8.28, 3.93], [0.58, 3.04, 2.19], [9.45, 0.55, 7.9], [8.52, 4.38, 4.94], [2.39, 5.88, 6.26], [6.55, 6.73, 9.46], [8.75, 1.78, 1.15], [0.18, 9.9, 6.94], [3.17, 0.35, 8.04], [4.48, 4.15, 0.39], [8.71, 6.78, 1.2], [0.48, 5.56, 2.26], [7.83, 3.3, 5.76], [8.15, 5.53, 0.88], [3.02, 5.0, 8.38], [9.93, 6.81, 1.98], [6.58, 2.61, 5.29], [1.7, 7.11, 8.2], [4.21, 4.38, 8.99], [2.34, 9.8, 5.86], [0.33, 8.1, 2.41], [0.89, 8.26, 8.87], [4.07, 7.62, 0.37], [3.22, 9.6, 6.88], [5.47, 7.34, 4.42], [0.03, 1.93, 8.2], [5.73, 6.42, 3.23], [6.01, 4.29, 0.66], [6.78, 3.04, 0.27], [1.06, 0.35, 6.11], [2.9, 9.79, 4.51], [6.53, 9.26, 5.72], [0.31, 3.98, 6.57], [0.23, 5.2, 7.44], [8.73, 4.27, 1.24], [7.06, 7.91, 9.93], [6.29, 5.63, 7.19], [5.35, 5.35, 6.02], [4.35, 3.02, 8.37], [4.73, 0.61, 3.18], [8.13, 8.04, 0.77], [8.71, 9.33, 1.1], [3.99, 2.69, 0.58], [9.91, 9.34, 1.92], [1.16, 6.41, 6.9], [3.1, 4.95, 6.99], [0.62, 5.06, 8.9], [6.95, 5.42, 10.05], [1.24, 8.13, 3.59], [9.96, 8.98, 7.99], [5.89, 1.4, 3.08], [3.18, 6.44, 5.13], [6.77, 7.96, 4.99], [10.01, 4.29, 1.91], [5.85, 6.75, 8.14], [0.44, 0.52, 2.23], [5.78, 2.15, 6.48], [10.01, 1.79, 1.87], [4.49, 2.93, 6.89], [4.23, 2.06, 9.3], [0.77, 1.74, 5.68], [8.14, 3.04, 0.88], [4.67, 6.63, 5.51], [2.48, 8.95, 3.47]], "H": [[5.98, 9.92, 5.06], [1.43, 5.57, 2.77], [1.45, 7.1, 3.85], [2.34, 1.05, 8.06], [6.11, 6.98, 2.38], [5.98, 9.18, 6.66], [4.17, 1.29, 5.13], [7.42, 2.68, 3.44], [7.34, 4.87, 9.18], [6.25, 2.15, 0.58], [6.41, 1.28, 2.14], [2.01, 8.0, 0.89], [7.28, 5.89, 6.83], [4.76, 6.74, 8.24], [8.13, 5.36, 5.21], [2.67, 7.54, 7.95], [4.43, 2.2, 1.44], [7.47, 9.76, 5.94], [6.06, 7.71, 7.67], [9.96, 5.54, 9.55], [0.64, 7.1, 6.25], [7.37, 8.98, 3.2], [4.6, 7.32, 6.35], [8.12, 7.39, 3.41], [8.72, 7.26, 8.3], [2.84, 6.9, 1.94], [5.01, 7.64, 0.88], [6.43, 4.7, 7.72], [0.87, 1.8, 8.88], [2.57, 3.82, 2.27], [9.38, 2.54, 8.74], [9.27, 5.58, 7.37], [3.99, 6.66, 9.96], [5.0, 9.68, 1.3], [0.32, 7.85, 9.71], [5.95, 4.93, 5.21], [7.85, 8.63, 7.66], [4.15, 9.11, 6.65], [6.12, 4.41, 1.74], [6.85, 2.96, 9.25], [7.7, 3.66, 6.77], [7.21, 7.23, 5.67], [1.36, 0.5, 2.78], [1.64, 2.16, 5.19], [8.53, 2.47, 5.89], [7.29, 0.56, 0.17], [5.08, 0.04, 8.97], [0.4, 5.31, 4.87], [8.37, 0.54, 7.89], [2.91, 2.67, 0.73], [2.83, 7.42, 4.89], [3.09, 5.82, 4.22], [8.34, 4.27, 3.87], [4.86, 8.17, 4.06], [3.64, 2.33, 6.54], [3.87, 4.08, 5.25], [1.96, 3.45, 3.84], [3.94, 4.85, 1.04], [6.46, 2.18, 7.33], [1.61, 8.97, 9.27], [6.48, 5.65, 3.46], [6.73, 8.81, 9.42], [0.67, 8.52, 4.44], [5.48, 1.11, 6.4], [0.37, 3.63, 4.45], [0.71, 4.02, 9.23], [2.17, 5.99, 0.02], [8.9, 7.73, 6.6], [4.08, 8.39, 9.67], [8.65, 8.76, 4.39], [5.02, 4.99, 8.65], [4.82, 5.91, 2.91], [2.47, 2.14, 2.79], [10.05, 1.72, 4.91]]}}, "density": {"method": "It's an input.", "g_per_cm3": 1.63}, "pressure": {"method": "The static pressure at that density, in r²SCAN+rVV10 by our DFT code.", "known_error": "It was within 1.5 GPa of VASP's in 19 films. It depends on the quench, and isn't a prediction of a deposited film's stress.", "gpa": 3.8}, "thermal_conductivity": {"method": "Calculated by the harmonic theory of Allen and Feldman, in r²SCAN+rVV10 without spin, by our plane-wave PAW DFT code. That relaxed the cell's atoms again at its volume, to 0.003 eV/Å, and found its force constants by perturbation theory, at 500 eV and the k-point (¼, ¼, ¼). They were interpolated to 4×4×4 wavevectors. The long-ranged forces of the Born charges are left out in this cell, where the filled and empty levels at that k-point, which may be a defect's, lie within 0.5 eV, and the levels there are smeared by 0.05 eV. A mode's diffusivity sums its couplings to the others by the heat flux, and we gave that sum's delta function a Gaussian's standard deviation of 2.5 meV, which is four spacings of the lower half of the modes. The modes have Bose–Einstein statistics, and the structure is frozen at every temperature. Anharmonicity, the long free paths of sound waves, any electrons' heat and a film's interfaces are left out.", "known_error": "It failed its check, and can read far too low. For 17 films of silicon nitride, silicon and carbon at room temperature, it gave a median 0.7 of the measured value, and 0.4 to 1.0 for eight in ten. It told them apart no better than one constant does. Hydrogenated silicon came out at a third of the measured value, and a bulk diamond-like carbon at under a tenth. Three carbon films read 0.8 to 1.5 at room temperature, and 0.4 to 0.9 at 100 K.", "cautions": ["Some of these results are doubtful; see the notes after them."], "at_300_k_w_per_m_k": 0.946, "along_x_y_and_z_at_300_k_w_per_m_k": [0.705, 1.57, 0.564], "by_temperature_w_per_m_k": {"100 K": 0.41, "150 K": 0.585, "200 K": 0.726, "250 K": 0.844, "300 K": 0.946, "400 K": 1.11, "500 K": 1.24, "600 K": 1.33}, "notes_on_the_results": {"cautions": ["In this cell, halving or doubling the Gaussian changes the value at 100 K by 11%."]}}, "notes_on_the_results": {"remarks": ["The cells together hold free molecules, which a real film might lose: 1 CH4."]}, "run_times": ["r²SCAN+rVV10 relaxation, perturbation theory and Allen–Feldman sums in our DFT code (151 atoms): 640 s on 16 vCPUs (AMD EPYC)."]}